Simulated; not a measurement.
{"formula": "Cs2LuF5", "space_group": "C2/m", "property": "lattice thermal conductivity", "of": {"temperature_K": 600}, "method": {"name": "the phonons' Boltzmann equation with three-phonon, four-phonon and isotope scattering, and wave-like tunnelling between branches, on forces from r²SCAN", "program": "The DFT code, phono3py 4.13 and FourPhonon 1.3, with our own scripts for the force constants", "known_error": "In our tests near 300 K, some in PBEsol, crystals that were too anharmonic for this method or had imaginary modes came out at 0.3 to 4 times the measured value."}, "notes": ["The crystal is taken as perfectly ordered, and any mixing of its elements on one kind of site, as in a solid solution, would usually lower the conductivity, and greatly if their masses differ widely.", "An element's sites are numbered in the order in which the structure lists them.", "Wavevectors q are in the reciprocal axes of the conventional cell.", "The remaining notes are on the crystal's structure and ground state.", "r²SCAN puts Lu's filled 4f levels above fluorine's 2p band, so a fluoride's gap can be too narrow in r²SCAN. In our tests two Lu fluorides' gaps lay 1.2 to 1.3 eV under those with Y in place of Lu, against 0.2 to 0.3 in HSE06.", "The gap of a halide in r²SCAN is typically 25 to 35% too narrow, by our tests."], "caution": "Some of these results are doubtful; see the notes after them.", "values": {"conductivity_W_per_m_K": null}, "structure": {"cell": {"a": 14.814, "b": 6.353, "c": 8.135, "beta": 119.7}, "sites": [["Cs", "4i", 0.0209, 0, 0.7549], ["Cs", "4i", 0.332, 0, 0.7231], ["Lu", "4i", 0.3149, 0, 0.2168], ["F", "4e", 0.25, 0.25, 0], ["F", "4i", 0.1655, 0, 0.1949], ["F", "4i", 0.4398, 0, 0.161], ["F", "8j", 0.1332, 0.2605, 0.5802]], "relaxed_in": "r²SCAN", "starting_structure": "a guess, made by putting other elements into another crystal's structure, and relaxing or resizing it with learned potentials"}, "ground_state": {"method": "r²SCAN", "program": "dft", "energy_above_hull_meV_per_atom": 0, "magnetic_order": "none"}, "notes_on_the_results": {"notes": ["The conductivity isn't settled, since in displacements as large as thermal motion's at 600 K the cubic forces are 36.4% of the harmonic ones, and we trust force constants of the lattice at rest only up to 30%. The fitted force constants give no imaginary phonon.", "Its phonons' widths are on average 23.1% of their frequencies, counting none as over 100%, where we trust this perturbation theory only up to 8%. Without four-phonon scattering, whose calculated rates are unsure once they are so high, the mean width would be 11.7%. The solution itself came to 0.45 W/(m K), as a mean over directions. That and the figures below may be far off, and count as no values. In our tests, crystals that were too anharmonic mostly came out at 0.4 to 0.9 times their measured conductivities, but CuI at 4 times. The force constants were fitted to the forces in 86 randomly displaced supercells, with Born charges found by perturbation theory with r²SCAN.", "By direction, the solution came to 0.42 W/(m K) along a, 0.50 along b and 0.44 along c.", "The heat capacity is 1.95 MJ/(m³ K). In displacements as large as classical thermal motion's, the cubic forces are 36% of the harmonic ones. The strongest bonds set that figure, which says little of a loosely held atom. Over all the modes, most of which carry little heat, the phonons' widths are on average 23.1% of their frequencies, and would be 11.7% without four-phonon scattering. Four-phonon collisions make 27% of the scattering of those that carry the heat.", "Half of the heat is carried by phonons below 28 cm⁻¹, and nine tenths below 105, in a spectrum that reaches 513 and whose widest gap runs from 234 to 373. Half is carried by free paths of over 3.6 nm, in modes that hold 0.62% of the heat capacity. Half is carried by phonons that are faster than 1.5 km/s, and half by those that live longer than 2.3 ps. These medians follow whichever modes still carry the heat, so more scattering can raise them.", "By frequency, in steps of 25 cm⁻¹ from zero, the shares of the heat are 41, 40, 7, 2, 1, 1, 2, 1 and 1%, with 4% above 225. By branch, counted from the lowest at each wavevector, the first 6 carry 25, 28, 24, 4, 1 and 1%, and the other 42 together 17%.", "These are the 8 modes with the largest shares of the heat on this mesh of 378 wavevectors, each with its number of equivalent wavevectors, its frequency, speed and lifetime, and their joint share: branch 3 at q = (0, 0, 1/7), ×2, 18 cm⁻¹, 2.6 km/s, 5.9 ps, 3.0%; branch 3 at q = (0, 1/9, 0), ×2, 18 cm⁻¹, 3.1 km/s, 5.2 ps, 3.0%; branch 3 at q = (1/3, 1/9, −1/7), ×4, 30 cm⁻¹, 2.9 km/s, 2.7 ps, 2.8%; branch 3 at q = (1/3, 0, 0), ×2, 26 cm⁻¹, 2.9 km/s, 3.8 ps, 2.6%; branch 3 at q = (1/3, 1/9, 0), ×4, 32 cm⁻¹, 2.8 km/s, 2.6 ps, 2.6%; branch 3 at q = (1/3, 0, −1/7), ×2, 24 cm⁻¹, 3.0 km/s, 3.4 ps, 2.5%; branch 3 at q = (0, 1/9, 1/7), ×4, 25 cm⁻¹, 2.7 km/s, 2.6 ps, 2.2%; branch 2 at q = (0, 1/9, 1/7), ×4, 16 cm⁻¹, 1.8 km/s, 5.6 ps, 2.1%. The modes nearest Γ also stand for the longer waves that the mesh misses, so their shares, and those of the lowest frequencies, depend on the mesh. The four-phonon rates are sampled at random, so the lifetime and share of a mode that is scattered mostly that way can be far off.", "It would be 17% higher without four-phonon scattering, the same with one isotope of each element, and the same by relaxation times, which treat every collision as resisting the flow. Tunnelling between modes gives 64% of it, or 0.29 W/(m K), which is left out of the shares of the heat above. Our own correction for the longest sound waves, which phono3py's mesh samples poorly, gives 6% of the conductivity. In grains of 100 nm, whose walls scatter every phonon, it is 0.44 W/(m K), or 98% as much. That includes 0.29 W/(m K) of tunnelling, which was calculated again with the walls' scattering added to the modes' widths. Of the heat in those grains, tunnelling aside, half is carried below 30 cm⁻¹ and nine tenths below 126, and the lowest three branches carry 75%. With tunnelling, the conductivity within such a grain is 0.40 W/(m K) along a, 0.49 along b and 0.43 along c. Tunnelling isn't calculated again for the mean values without four-phonon scattering and with one isotope of each element, but is held at 0.29 W/(m K).", "By the fitted force constants, the lowest optical mode at Γ is 38 cm⁻¹, with 58% of its kinetic energy on Cs (46% on Cs2 and 12% on Cs1), 24% on Lu and 18% on F; and the lowest mode of the waves that double the cell, at q = (1, 0, 1/2), is 30 cm⁻¹, moving the atoms mostly along b, with 46% of its kinetic energy on Lu, 31% on Cs (27% on Cs1) and 23% on F. Under 40 cm⁻¹ the fit can be off by tens of cm⁻¹, and can hide a weak instability. A mode can be low because its atoms are heavy, so these shares needn't show which atom is held most loosely.", "At 600 K its phonons are strongly damped. Heat then also shifts their frequencies, which is left out, and can change the value by a third or more.", "A separate calculation of its harmonic spectrum, by frozen waves, found no imaginary mode at its own wavevectors."]}, "run_times": {"this_property": ["Drawing of randomly displaced supercells: 2 s on 4 vCPUs (AMD EPYC).", "r²SCAN single point, 26 runs: from 6 s (48 atoms, 2 k-points) to 12 s (48 atoms, 4 k-points) on 4 vCPUs (AMD EPYC), summing to 4.3 min.", "r²SCAN single point, 64 runs: from 5 s (80 atoms, 2 k-points) to 37 s (80 atoms, 2×2×2 k-mesh) on 16 vCPUs, summing to 10 min.", "r²SCAN DFPT permittivity and Born charges with their ground state (16 atoms, 36 k-points, further k-points of its own for the field's response): 19 s on 16 vCPUs (Intel Xeon).", "phono3py and FourPhonon, phonon Boltzmann transport with three-phonon scattering and randomly sampled four-phonon processes, after a fit of force constants to given forces (16 atoms, 378 three-phonon q-points): 4.1 min on 16 vCPUs (AMD EPYC).", "Together these used 4.3 vCPU-hours."]}}